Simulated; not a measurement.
{"formula": "C5H4OS3", "space_group": "P2_1/c", "property": "Bader charges", "method": {"name": "r²SCAN+rVV10, with Bader's analysis of the density", "program": "our DFT code", "known_error": "In our tests on over 100 crystals, our DFT code's and VASP's mean charges of an element differed by 0.01 e in the median, and by about 0.3 e at most, in perchlorates, where our DFT code's match a calculation with all the electrons."}, "notes": ["Sites are numbered by element in the order of the structure's list, and are given only where an element's atoms differ by 0.05 e or more.", "A Bader charge is not an oxidation state: in a salt it's usually smaller, and in an alloy it also counts how the atoms share the space.", "Our own script averages the atoms' charges, and gives any maximum of the density on a bond between two like atoms of a non-metal or metalloid to those atoms.", "The remaining notes are on the crystal's structure and ground state.", "In a crystal of molecules, the gap in r²SCAN+rVV10 was typically 35 to 45% narrower than by G₀W₀ in our tests."], "structure": {"cell": {"a": 3.943, "b": 10.972, "c": 14.595, "beta": 96.35}, "sites": [["C", "4e", 0.029, 0.1273, 0.4202], ["C", "4e", 0.0888, 0.6893, 0.9939], ["C", "4e", 0.1332, 0.2282, 0.3602], ["C", "4e", 0.1671, 0.1607, 0.9], ["C", "4e", 0.402, 0.1332, 0.7421], ["H", "4e", 0.0033, 0.1429, 0.5698], ["H", "4e", 0.1767, 0.5717, 0.1146], ["H", "4e", 0.2447, 0.0656, 0.4385], ["H", "4e", 0.365, 0.6964, 0.9979], ["O", "4e", 0.4731, 0.593, 0.8238], ["S", "4e", 0.0774, 0.1538, 0.0143], ["S", "4e", 0.2607, 0.2136, 0.2512], ["S", "4e", 0.3272, 0.0429, 0.8395]], "relaxed_in": "r²SCAN+rVV10", "starting_structure": "a measured one from the Crystallography Open Database"}, "values": {"mean_charges_e": {"C": 0.06, "H": 0.06, "O": -1.2, "S": 0.22}, "charges_of_unlike_sites_e": {"C1": 0.04, "C2": -0.09, "C3": -0.15, "C4": -0.37, "C5": 0.85, "S1": 0.14, "S2": 0.24, "S3": 0.28}, "mean_basin_volumes_Å3": {"C": 8.8, "H": 5.6, "O": 17.8, "S": 24.1}}, "ground_state": {"method": "r²SCAN+rVV10", "program": "our DFT code", "energy_above_hull_meV_per_atom": 211, "magnetic_order": "none"}, "notes_on_the_results": {"notes": ["The remaining notes are on the crystal's structure and ground state.", "Its volume ends 6% smaller than in the measured structure from which it began. The calculation leaves out thermal and zero-point expansion."]}, "run_times": {"this_property": ["Our DFT code, r²SCAN+rVV10 single point with Bader charges (52 atoms, 64 k-points): 25 s on 16 vCPUs (AMD EPYC)."]}}